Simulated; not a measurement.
{"series": "SiCHCH2*, on the clean faces of conductors", "what_changes": "the face", "about": "These values are gathered from the members' own records, and the series may have further members that aren't given here. A pair of members is compared in the methods that have both. The methods disagree on it if two put it in opposite orders, each by more than any stated margin, and it's otherwise too close to tell if one is within that margin. Signs are counted likewise. A percentage is null where the mean size is within the margin. Agreement between methods doesn't show that they're right.", "quantities": [{"quantity": "the energy of 2 CH4(g) + SiH4(g) → SiCHCH2* + 4.5 H2(g), in eV", "methods_and_checks": ["Plane-wave PAW DFT. rev-vdW-DF2 made the structures and vibrations, from starts that learned potentials proposed, and r²SCAN+rVV10, optB88-vdW and RPBE are single points on those structures. optB88-vdW is close kin to rev-vdW-DF2, so their agreement shows little, and RPBE has no dispersion, so it binds large fragments too weakly. A star marks what is adsorbed. Each fragment is alone in its cell on a clean face, where a film that grows is crowded and rough. Energies are electronic, with no zero-point energy unless they say so. Against 9 binding energies of H, O and small molecules on Ru, Rh and Ir, derived from measurements, the mean absolute error was 0.33 eV (29% of the mean size) in rev-vdW-DF2, 0.49 (43%) in r²SCAN+rVV10, 0.33 (29%) in optB88-vdW and 0.29 (25%) in RPBE. In rev-vdW-DF2, all of them were too strong. RPBE's error is mostly that of NH₃ and two alkanes, which it binds too weakly or not at all. In rev-vdW-DF2, 7 differences between them of over 0.2 eV (0.61 on average) were 25% off, and 100% had the right sign. So rev-vdW-DF2 missed our pass mark (0.2 eV and 25%, with differences under 50% off and 85% right in sign). Trends between faces are barely tested. No measured case had a halogen, a precursor or a large ligand, or was on Mo or a compound."], "members": [{"member": "Cu(111)", "rev-vdW-DF2": 2.24, "r²SCAN+rVV10": 2.38, "optB88-vdW": 2.27, "RPBE": 2.87}, {"member": "θ-CuAl₂(001)", "rev-vdW-DF2": 1.72, "r²SCAN+rVV10": 2.06, "optB88-vdW": 1.72, "RPBE": 2.46}, {"member": "θ-CuAl₂(101)", "rev-vdW-DF2": 2.14, "r²SCAN+rVV10": 2.27, "optB88-vdW": 2.26, "RPBE": 3.05}], "agreement": {"margin": 0.05, "all methods but RPBE": {"on_each_member's_sign": {"agree": 3, "disagree": 0}, "on_each_pair's_order": {"agree": 2, "disagree": 0, "too_close_to_tell": 1}}, "all methods": {"on_each_member's_sign": {"agree": 3, "disagree": 0}, "on_each_pair's_order": {"agree": 2, "disagree": 1}}, "r²SCAN+rVV10 against rev-vdW-DF2": {"on_each_member's_sign": {"agree": 3, "disagree": 0}, "on_each_pair's_order": {"agree": 3, "disagree": 0}, "mean_difference": 0.203, "mean_absolute_difference_as_percent_of_the_mean_size": 10.0, "mean_absolute_difference_in_changes_between_members_as_percent_of_their_mean_size": 40.4}, "optB88-vdW against rev-vdW-DF2": {"on_each_member's_sign": {"agree": 3, "disagree": 0}, "on_each_pair's_order": {"agree": 2, "disagree": 0, "too_close_to_tell": 1}, "mean_difference": 0.05, "mean_absolute_difference_as_percent_of_the_mean_size": 2.5, "mean_absolute_difference_in_changes_between_members_as_percent_of_their_mean_size": 23.1}, "RPBE against rev-vdW-DF2": {"on_each_member's_sign": {"agree": 3, "disagree": 0}, "on_each_pair's_order": {"agree": 2, "disagree": 1}, "mean_difference": 0.76, "mean_absolute_difference_as_percent_of_the_mean_size": 37.4, "mean_absolute_difference_in_changes_between_members_as_percent_of_their_mean_size": 53.8}}}]}